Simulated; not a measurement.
{"formula": "CsPuHBr6", "space_group": "P1", "property": "refractive index and optical absorption", "method": {"name": "r²SCAN+rVV10 by independent particles, moved to HSE06's gap, without excitons, local fields, phonons or spin–orbit coupling", "program": "dft", "known_error": "We have no test on magnets, and in our tests on 54 other crystals with direct gaps over 1.2 eV, it missed the refractive index measured below the gap by 3% on average."}, "notes": ["Spin–orbit coupling, which is left out, splits a partly filled f shell, and may change the gap and this spectrum markedly.", "The onsets share the error of HSE06's gap. We have no test on such magnets, and in our tests on four magnetic dioxides of actinides HSE06 missed the measured gap by 0.3 eV on average.", "The remaining notes are on the crystal's structure and ground state.", "A partly filled 5f shell has several states in r²SCAN, and a calculation can end in one that is up to 0.1 eV per atom above the lowest, with another gap and another ranking of the magnetic orders.", "r²SCAN puts the filled 5f levels of plutonium too high and the empty ones too low, so the real gap may be much wider than r²SCAN's, as it was by 1.5 to 2 eV in our tests of three dioxides.", "r²SCAN+rVV10 can choose the wrong magnetic order, or give one to a crystal that really has none."], "caution": "Some of these results are doubtful; see the notes after them.", "structure": {"cell": {"a": 6.511, "b": 7.374, "c": 7.692, "alpha": 75.56, "beta": 89.19, "gamma": 65.37}, "sites": [["Cs", "1a", 0, 0, 0], ["Pu", "1a", 0.2153, 0.2621, 0.4213], ["H", "1a", 0.6515, 0.5146, 0.493], ["Br", "1a", 0.0131, 0.0005, 0.5086], ["Br", "1a", 0.411, 0.5395, 0.3272], ["Br", "1a", 0.4511, 0.1014, 0.7537], ["Br", "1a", 0.5148, 0.0079, 0.2478], ["Br", "1a", 0.8405, 0.5089, 0.6153], ["Br", "1a", 0.9475, 0.4911, 0.1036]], "relaxed_in": "r²SCAN+rVV10", "starting_structure": "a calculated one from the Alexandria database"}, "values": {"refractive_index_at_long_wavelengths": 1.86, "electronic_permittivity": 3.46, "refractive_index_at_589_nm": 2.11, "refractive_index_at_589_nm_by_polarisation": {"nearly perpendicular to the ac plane": 1.94, "at 6° from a": 2.1, "at 6° from c": 2.29}, "birefringence_at_long_wavelengths": 0.143, "birefringence_at_589_nm": 0.348, "abbe_number": null, "onset_of_direct_absorption_at_1_per_μm_eV": 2.1, "onset_above_band_gap_eV": 0.06, "onset_of_direct_absorption_at_10_per_μm_eV": 3.93, "direct_absorption_at_589_nm_per_μm": 1.5, "efficiency_of_an_ideal_solar_cell_0.5_μm_thick_by_direct_absorption_percent": 18.6}, "ground_state": {"method": "r²SCAN+rVV10", "program": "dft", "energy_above_hull_meV_per_atom": 59, "magnetic_order": "antiferromagnetic", "kind_of_order_is_decided_in_this_method": false}, "notes_on_the_results": {"notes": ["Every transition is moved up by 1.08 eV, which makes the least direct gap 2.10 eV, as in HSE06. The band gap in HSE06 is 2.04 eV, and without phonons nothing is absorbed between the two.", "The transition across r²SCAN+rVV10's least direct gap is forbidden or nearly so: its Kane energy 2|p|²/m is under 0.01 eV. No transition at that point up to 3.0 eV higher has a mean Kane energy of 1 eV.", "Some polarisation reaches 1 per μm at 2.10 eV, and at 2.34 eV all of them do, a spread of 0.24 eV. The first polarisation lies at 16° from c and the last at 30° from b, 62° apart. In between, the strongest absorption falls back to 1.5 per μm, at 2.24 eV.", "Up to 9 eV, the mean ε₂, smoothed by 0.1 eV, has peaks of 0.94 at 3.0 eV, 1.6 at 4.8 eV, 2.4 at 6.0 eV and 2.7 at 7.2 eV.", "Light of 589 nm lies above the direct gap, so the index there is the real part of a complex one, which we haven't tested and which can change fast with the wavelength. The mean index doesn't rise from 656 nm to 486, where it is 1.96 and 1.94, so it has no Abbe number.", "Sunlight (AM1.5G) offers 13.7 mA/cm² above the band gap of 2.04 eV, of which a film 500 nm thick on a mirror, with no reflection at its front, absorbs 11.7 by direct transitions. With only the radiative loss of a perfect absorber with that gap, a film's efficiency would be 18.6%. That is as uncertain as the absorption near the edge.", "The shift exceeds the gap that it corrects, so the strength of the absorption near the edge is uncertain. Where that absorption is strong, the index is uncertain too, even at long wavelengths. In a magnet one shift for all transitions is crude, and those within an ion's own shell, which colour many such crystals, are missing. With Pu, spin–orbit coupling could lower the edge by anything from almost nothing to about 1.2 eV, and no value from this spectrum is corrected for that. If p, d or f levels of Pu form a band edge, spin–orbit coupling mixes them, which can brighten a weak or forbidden transition, though not one that parity forbids, and can shrink the spread between polarisations. r²SCAN+rVV10 misplaces the f levels of Pu, so the transitions from or to them are unreliable.", "The remaining notes are on the crystal's structure and ground state.", "The ground state's moments on plutonium are the spins alone, without the orbital moments that spin–orbit coupling brings. The real moments on plutonium, and their order, may be quite different, or they may vanish.", "The magnetic order is undecided, since the lowest states are too close to rank with confidence."]}, "run_times": {"this_property": ["HSE06 single point with band energies, 2 runs (18 atoms, 12 k-points, bands at 6 k-points, spin-polarised): 13 to 15 min each on 32 vCPUs (AMD EPYC).", "PBEsol+U single point, with its SCF unconverged (18 atoms, 4 k-points, spin-polarised): 85 s on 4 vCPUs (Intel Xeon).", "PBEsol+U single point, 2 runs (18 atoms, 4 k-points, spin-polarised): 36 to 62 s each on 4 vCPUs (Intel Xeon).", "PBEsol+U search for the lowest filling of the orbitals (18 atoms, 4 k-points, spin-polarised, light settings): 5.5 min on 4 vCPUs (Intel Xeon).", "r²SCAN+rVV10 single point with independent-particle optics, 2 runs (18 atoms, 72 k-points, spin-polarised): 4.9 min (1 k-point for the optics, 55 empty bands) and 27 min (134 empty bands, k·p interpolation between the k-points) on 16 vCPUs (Intel Xeon).", "Together these used 24 vCPU-hours."]}}